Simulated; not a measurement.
{"formula": "Sr2Pd4AlSn3", "space_group": "P-4m2", "property": "optical response and colour of a metal", "method": {"name": "r²SCAN", "program": "dft", "known_error": "In our tests on 21 metals, its reflectance near 633 nm missed the measured one by 4 percentage points in the median, but by 19 to 28 in copper, TiN and AuAl₂, and in an earlier test by 38 in VN."}, "notes": ["The spectrum is that of independent particles, without local fields or spin–orbit coupling. The free electrons' damping isn't calculated, but taken as 0.1 eV. The transitions between bands are smeared by 0.1 eV, and their lifetimes, which would smooth peaks and dips, are left out.", "A reflectance is a flat surface's at normal incidence, and the colour is that of its mirror reflection in daylight. They and ε are means over polarisations. The film is free-standing and has that mean ε, and the sunlight is AM1.5G. The sphere is far smaller than the wavelength, and a value for a range is a mean over photon energy. The dip is the lowest clear local minimum from 390 to 750 nm, and its place is only rough.", "The lowest plasmon is taken as the first energy at which ε₁ rises through zero with an ε₂ under 2, or under 5 if that zero is sharp. The strongest peak of energy loss can lie far higher. Over 8 eV ε₁ often grazes zero, so the plasmon can be many eV wide, and another zero could have counted. Its energy hasn't been tested against measurement."], "structure": {"cell": {"a": 4.556, "c": 10.821}, "sites": [["Sr", "2g", 0, 0.5, 0.2487], ["Pd", "1a", 0, 0, 0], ["Pd", "1b", 0.5, 0.5, 0], ["Pd", "2g", 0, 0.5, 0.6241], ["Al", "1c", 0.5, 0.5, 0.5], ["Sn", "1d", 0, 0, 0.5], ["Sn", "2g", 0, 0.5, 0.8725]], "relaxed_in": "r²SCAN", "starting_structure": "a calculated one from the Alexandria database"}, "values": {"unscreened_plasma_energy_of_free_electrons_eV": 4.9, "least_unscreened_plasma_energy_over_polarisations_eV": 3.97, "polarisation_of_plasmon_and_onset": "across c", "lowest_plasmon_eV": 12.06, "interband_onset_eV": null, "reflectance_percent": {"450 nm": 49, "550 nm": 68, "633 nm": 70, "650 nm": 68}, "permittivity_at_633_nm": {"ε1": -11, "ε2": 13}, "dip_in_reflectance": {"wavelength_nm": 690, "reflectance_percent": 66}, "interband_ε2": {"0.5 eV": 79, "0.75 eV": 45, "1 eV": 26, "1.25 eV": 20, "1.5 eV": 15, "2 eV": 11, "3 eV": 5.1, "5 eV": 5.9}, "plasmonic_quality_−ε1/ε2_at_633_nm": 0.9, "colour_CIELAB": {"L*": 86, "a*": -3, "b*": 16, "C*": 16}, "sunlight_absorbed_by_an_opaque_piece_percent": 32, "daylight_through_a_10_nm_film_percent": 43, "width_of_hyperbolic_range_eV": 0.0, "absorption_of_a_small_sphere_in_water_um2_per_um3": {"400 to 700 nm": 37, "700 to 1350 nm": 5.4}, "mean_interband_ε2_from_800_to_2500_nm": 33}, "ground_state": {"method": "r²SCAN", "program": "dft", "energy_above_hull_meV_per_atom": 55, "magnetic_order": "none"}, "notes_on_the_results": {"notes": ["The free electrons' plasma energy is 4.90 eV (5.3 across c and 4.0 along c). The plasmon is given for light polarised across c, where the crystal conducts best. That polarisation's ε₁ first rises through zero at 3.81 eV, but with an ε₂ of 4.9 that is too damped to count as a plasmon. With such a loss a zero counts only if its width is under a fifth of its energy, and this one's width is more than that energy. The lowest zero that is sharp, or has little loss, is the plasmon at 12.06 eV.", "Up to 8 eV, the mean ε₂ of the transitions between bands has a local peak of 6.3 at 4.8 eV. For light polarised across c, the ε₂ of the transitions between bands is already over 1 at 0.3 eV, the lowest energy that is looked at, so no onset is given. A clear window, in which it stays under 1 just above the plasmon, is looked for only where the plasmon lies under 5 eV.", "At 633 nm, depending on the polarisation, it reflects 66% across c and 76% along c, a contrast of 10 points.", "Between 0.5 and 5 eV, a small sphere of it in water absorbs with its most prominent peak at 2.73 eV, where its cross-section for each volume is 68 μm² per μm³ and ε is −2.9 + 3.0i for the polarisation that absorbs most. The sphere's plasmon needs ε₁ near −3.5 and a small ε₂.", "From 4.86 eV to 5.89 eV, ε₁ is negative for one polarisation and positive for another, and that is the widest of several such stretches. But to count as hyperbolic it has to be larger in size than ε₂ in both, and no such range is 0.05 eV wide. Within that stretch it comes nearest at 5.28 eV, where ε is 0.26 + 5.0i across c and −1.1 + 6.1i along c."]}, "run_times": {"this_property": ["r²SCAN single point with independent-particle optics (10 atoms, 256 k-points, 128-point k-mesh for the optics, 167 bands, k·p interpolation between the k-points): 3.8 min on 4 vCPUs (Intel Xeon)."]}}